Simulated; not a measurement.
{"formula": "DyCuSn", "space_group": "P6_3mc", "property": "Seebeck coefficient against doping and temperature", "of": {"carriers": "electrons"}, "method": {"name": "Boltzmann equation at a constant relaxation time, on HSE06's bands without spin–orbit coupling, as our own script fitted them to its levels and r²SCAN's", "program": "Our DFT code and BoltzTraP2 26.3.1", "known_error": "In our tests on five undoped semimetals at 300 K, it had the wrong sign in two, and missed the measured coefficients by 8 to 79 μV/K, while it gave another, Fe₂VAl, a false gap of about 1 eV. In later tests with our DFT code on ScAs and WSi₂, whose bands overlap by over 1 eV, it had the right signs, and missed their small coefficients by up to 7 μV/K. Our only test on a doped crystal whose bands overlap by over 0.1 eV in r²SCAN was Cu₃SbSe₄, which is really a semiconductor, and there it missed measured coefficients by up to 370 μV/K. Those tests were with spin–orbit coupling."}, "notes": ["Each mass is that of one parabolic band with as many electrons and the same conductivity or Seebeck coefficient. Those are of the electrons alone, and count the undoped crystal's own among them.", "The values without an axis are for grains of all orientations side by side.", "While one sign of carrier conducts, the coefficient depends on how the relaxation time changes with energy, and not on its length. The second set of values has scattering in proportion to the density of states, which in doped crystals missed measurements by more, nearly always falling short, and sometimes had the wrong sign. Among undoped semimetals it had the measured sign in CoSi, NbP, NbAs, TaAs and ScAs, but on r²SCAN's bands not in Fe₂VAl.", "Doping only moves the Fermi level in the static crystal's bands, which is crude at 10²¹ per cm³. Phonon drag and polarons are left out, and whether the crystal can be so doped or so heated isn't calculated.", "The remaining notes are on the crystal's structure and ground state.", "Dy is calculated as trivalent, with its 4f electrons held in the core, so their moment and levels are left out. Its PAW file is pslibrary's, regenerated with an added f projector that was set by agreement with VASP.", "The ground state's values with spin–orbit coupling are our DFT code's without it, plus the changes that VASP finds in r²SCAN, since our DFT code can't add it with our PAW files that hold 4f electrons in the core."], "caution": "Some of these results are doubtful; see the notes after them.", "values": {"net_doping_per_cm3": [1e+18, 1e+19, 1e+20, 1e+21], "seebeck_coefficient_microvolt_per_K": {"300 K": [-10, -10, -11, -11], "600 K": [-19, -19, -20, -22], "900 K": [-25, -26, -27, -30]}, "seebeck_coefficient_with_scattering_by_density_of_states_microvolt_per_K": {"300 K": [8, 8, 7, 7], "600 K": [20, 20, 19, 16], "900 K": [29, 29, 28, 25]}, "seebeck_coefficient_by_axis_microvolt_per_K": {"a": {"300 K": [-10, -10, -10, -10], "600 K": [-19, -19, -19, -19], "900 K": [-25, -25, -26, -27]}, "c": {"300 K": [-10, -11, -12, -17], "600 K": [-20, -20, -22, -34], "900 K": [-26, -26, -30, -50]}}, "conductivity_over_relaxation_time_1e18_per_ohm_m_s": {"300 K": [99, 99, 100, 130], "600 K": [100, 100, 100, 130], "900 K": [100, 100, 100, 130]}, "conductivity_over_relaxation_time_by_axis_1e18_per_ohm_m_s": {"a": {"300 K": [130, 130, 130, 160], "600 K": [130, 130, 130, 160], "900 K": [130, 130, 130, 160]}, "c": {"300 K": [44, 44, 46, 62], "600 K": [45, 45, 47, 63], "900 K": [47, 47, 48, 64]}}, "undoped_seebeck_coefficient_microvolt_per_K": {"300 K": -10, "600 K": -19, "900 K": -25}, "undoped_seebeck_coefficient_with_scattering_by_density_of_states_microvolt_per_K": {"300 K": 8, "600 K": 20, "900 K": 29}, "undoped_seebeck_coefficient_by_axis_microvolt_per_K": {"a": {"300 K": -10, "600 K": -19, "900 K": -25}, "c": {"300 K": -10, "600 K": -20, "900 K": -26}}, "undoped_conductivity_over_relaxation_time_1e18_per_ohm_m_s": {"300 K": 99, "600 K": 99, "900 K": 100}, "undoped_conductivity_over_relaxation_time_by_axis_1e18_per_ohm_m_s": {"a": {"300 K": 130, "600 K": 130, "900 K": 130}, "c": {"300 K": 44, "600 K": 45, "900 K": 47}}, "undoped_carriers_of_each_sign_per_cm3": {"300 K": 4.5e+20, "600 K": 4.7e+20, "900 K": 5e+20}, "fermi_level_above_the_conduction_band_bottom_eV": {"300 K": [0.22, 0.22, 0.24, 0.4], "600 K": [0.21, 0.22, 0.23, 0.39], "900 K": [0.2, 0.2, 0.22, 0.37]}, "conductivity_mass_in_electron_masses": {"300 K": [0.32, 0.32, 0.33, 0.41], "600 K": [0.33, 0.33, 0.34, 0.43], "900 K": [0.36, 0.36, 0.37, 0.45]}, "seebeck_mass_in_electron_masses": {"300 K": [0.87, 0.87, 0.87, 0.92], "600 K": [0.89, 0.89, 0.89, 0.95], "900 K": [0.91, 0.91, 0.92, 0.97]}, "highest_power_factor_over_relaxation_time_1e10_W_per_m_K2_s": {"300 K": 1.6, "600 K": 5.9, "900 K": 12}, "doping_at_that_power_factor_per_cm3": {"300 K": 1e+21, "600 K": 1e+21, "900 K": 1e+21}, "seebeck_coefficient_at_that_power_factor_microvolt_per_K": {"300 K": -11, "600 K": -22, "900 K": -30}, "overlap_of_these_bands_eV": 1.04}, "structure": {"cell": {"a": 4.503, "c": 7.277}, "sites": [["Dy", "2a", 0, 0, 0], ["Cu", "2b", "1/3", "2/3", 0.1739], ["Sn", "2b", "1/3", "2/3", 0.7693]], "relaxed_in": "r²SCAN", "starting_structure": "a calculated one from the Materials Project"}, "ground_state": {"method": "r²SCAN", "program": "our DFT code", "energy_above_hull_meV_per_atom": 0, "magnetic_order_without_4f_moments": "none"}, "notes_on_the_results": {"notes": ["The bands are r²SCAN's, corrected by a fit to HSE06's own levels at 78 k-points. Near the edges the fit misses a point that is left out of it by about 16 meV, on average.", "The bands have an overlap of 1.04 eV, against an overlap of 0.88 eV in r²SCAN. A narrow gap or an overlap can change much with the method, and these results with it. The 4f electrons of Dy are held in the core. That leaves out their moments, which would scatter the carriers, and their levels, which may lie in the gap and trap them.", "Within 0.3 eV of their bottom, the conduction bands have minima at M (3 valleys). Valleys with a barrier of under 15 meV between them count as one.", "These bands leave out spin–orbit coupling, which our DFT code can't give with the PAW files that we made to hold 4f in the core. It would change the coefficient wherever it splits or moves a band's edge. In VASP's r²SCAN, the bands have an overlap of 0.87 eV with it, and an overlap of 0.86 eV without.", "BoltzTraP2 interpolated the bands from 658 k-points that symmetry leaves distinct, and misses further points in and around the overlap by about 3 meV.", "If the real crystal has a gap, even HSE06 may leave it too narrow or closed, since the structure was relaxed without one, which can move the bonds that set it.", "The undoped crystal's own electrons and holes change the coefficient by 10 μV/K or more up to 10²¹ per cm³ at 300 K, up to 10²¹ at 600 K and up to 10²¹ at 900 K, and the second set's often at heavier doping and lower temperature too. Those values hang on the overlap, and on giving electrons and holes the same relaxation time.", "The undoped values hang on the overlap, and the coefficient above all on the assumption that electrons and holes have the same relaxation time. At 300, 600 and 900 K the two sets disagree even in its sign, so the bands alone don't settle it.", "The highest power factor is sought among the dopings of 10¹⁷ to 10²¹ per cm³ that give the coefficient the carriers' own sign, and leave the Fermi level within 0.5 eV of the overlap. At 300, 600 and 900 K it is still rising at one of those limits. At 300, 600 and 900 K its coefficient is under 100 μV/K in size, so the carriers' own conduction of heat would leave a poor thermoelectric."]}, "run_times": {"this_property": ["Our DFT code, r²SCAN single point with band energies, 6 runs (6 atoms, 486 k-points): from 11 s (bands at 7 k-points) to 32 s (bands at 244 k-points) on 4 vCPUs, summing to 2.1 min.", "Gaussian-process model of a hybrid's correction to the bands, 4 runs: 1 to 2 s each on 4 vCPUs (Intel Xeon), summing to 7 s.", "Our DFT code, HSE06 single point with band energies, 3 runs (6 atoms, 75 k-points, light settings): from 2.0 min (bands at 20 k-points) to 3.2 min (bands at 28 k-points) on 16 vCPUs (AMD EPYC), summing to 7.5 min.", "BoltzTraP2, band interpolation and Boltzmann transport (6 atoms, 11 bands, 658 irreducible k-points): 27 s on 4 vCPUs (Intel Xeon).", "BoltzTraP2, band interpolation and search for valleys (6 atoms, 11 bands, 658 irreducible k-points): 23 s on 4 vCPUs (Intel Xeon).", "Together these used 2.2 vCPU-hours."]}}